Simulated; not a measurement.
{"formula": "GaTeF", "space_group": "Pm", "property": "band gap", "method": {"name": "HSE06, without phonons or spin–orbit coupling, but for the values that name the coupling", "program": "dft", "known_error": "In our tests on 150 semiconductors to which it gave 1 to 4 eV, HSE06 missed the measured gap by 0.3 eV on average, and was up to about 1 eV too narrow in ionic ones."}, "notes": ["HSE06's band edges were sought on its k-mesh, at points where the ground state's bands lie at or near their edges, and where its own levels pointed to a narrower gap. So a place that symmetry doesn't fix is usually taken from those bands, and is only rough.", "The change that spin–orbit coupling makes to the gap is from HSE06 made self-consistent with it.", "In our tests on 16 gaps under 4 eV, HSE06 with the coupling was 0.2 eV narrower than measured on average, and it can be 1 eV narrower in an ionic crystal.", "Coordinates of k are in the reciprocal axes of the conventional cell."], "caution": "The crystal's structure or ground state is in some doubt; see the notes after the results.", "structure": {"cell": {"a": 5.238, "b": 4.129, "c": 6.545, "beta": 105.33}, "sites": [["Ga", "1a", 0, 0, 0], ["Ga", "1b", 0.1374, 0.5, 0.5249], ["Te", "1a", 0.8468, 0, 0.3501], ["Te", "1b", 0.2873, 0.5, 0.9383], ["F", "1a", 0.6996, 0, 0.7894], ["F", "1b", 0.4294, 0.5, 0.433]], "relaxed_in": "r²SCAN+rVV10", "starting_structure": "a calculated one from the Alexandria database"}, "values": {"band_gap_eV": 2.88, "gap_type": "indirect", "valence_top_at": "Γ", "conduction_bottom_at": "near k = (0.12, 0, 0.01)", "least_direct_gap_eV": 2.92, "least_direct_gap_at": "near k = (0.07, 0, 0.01)", "band_gap_with_spin_orbit_eV": 2.62, "least_direct_gap_with_spin_orbit_eV": 2.67}, "ground_state": {"method": "r²SCAN+rVV10", "program": "dft", "energy_above_hull_meV_per_atom": 112, "band_gap_eV": 2.42, "band_gap_with_spin_orbit_eV": 2.18, "magnetic_order": "none"}, "notes_on_the_results": {"notes": ["At their nearest, the two edges' k-points lie 0.15 Å⁻¹ apart.", "The remaining notes are on the crystal's structure and ground state.", "The crystal's relaxation moved far from the starting structure."]}, "run_times": {"this_property": ["HSE06 single point with band energies, 2 runs (6 atoms): 8 s (24 k-points, bands at 3 k-points) and 16 s (72 k-points, bands at 6 k-points) on 16 vCPUs (AMD EPYC).", "HSE06+SOC single point with band energies (6 atoms, 24 k-points, bands at 3 k-points): 55 s on 16 vCPUs (AMD EPYC).", "Together these used 21 vCPU-minutes."]}}